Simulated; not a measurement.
{"formula": "GdN", "space_group": "Fm-3m", "property": "relaxed structure and ground state", "method": {"name": "PBE", "program": "VASP 6.6.1", "in_general": "The crystal is relaxed with density functional theory in VASP, a plane-wave PAW code, using PBE, a GGA functional, with spin. DFT starts from a learned potential's guess (PET-MAD or PET-OMat) where that lies near the starting structure, and from the starting structure too where the guess goes far. A few collinear magnetic orders are tried wherever a moment survives, and the relaxation keeps the starting symmetry unless such an order lowers it. All this is at 0 K, for perfectly ordered crystals, without zero-point energy, spin–orbit coupling, a Hubbard U or long-range dispersion forces. VASP gives the energies, forces and stresses, and our own optimiser moves the atoms and the cell, with the stress corrected for the finite cutoff."}, "caution": "Some of these results are doubtful; see the notes after them.", "values": {"volume_Å3_per_atom": 15.51, "density_g_per_cm3": 9.17, "formation_energy_eV_per_atom": -1.559, "band_gap_eV": 0.0, "magnetic_order": "ferromagnetic", "net_spin_moment_μB_per_formula_unit": 7.0, "largest_atomic_spin_moment_μB": 6.86}, "structure": {"cell": {"a": 4.987}, "sites": [["Gd", "4a", 0, 0, 0], ["N", "4b", 0.5, 0.5, 0.5]], "relaxed_in": "PBE", "starting_structure": "a measured one from the Crystallography Open Database", "before_relaxation": {"space_group": "Fm-3m", "cell": {"a": 4.999}, "sites": [["Gd", "4a", 0, 0, 0], ["N", "4b", 0.5, 0.5, 0.5]]}}, "measured": ["Measured at an unlisted temperature: a = 4.999 Å (Wyckoff, Crystal Structures, volume 1, 1963; COD 9008638). The relaxed volume is 0.7% smaller."], "notes_on_the_results": {"notes": ["Relaxed GdN: space group Fm-3m, 2 atoms in the primitive cell, 15.51 Å³ per atom, 9.17 g/cm³", "Neighbours: Gd has 6 N at 2.49 Å and 12 Gd at 3.53 Å [GdN₆ octahedron]. N has 6 Gd at 2.49 Å.", "Formation energy: −1.559 eV per atom, from hcp Gd (space group P6_3/mmc, antiferromagnetic in PBE, unlike the real metal) and N₂ molecules.", "Magnetism: undecided, since the lowest states are too close to rank with confidence. One has opposed spins and no net moment, and the results here are for another, which is ferromagnetic, with a net moment of 7.00 μB per formula unit (μ₀M = 2.631 T). The pairs that N bridges at over 140° are Gd–N–Gd at 4.99 Å (180°). The moments within atomic spheres, whose radii are about 0.4 of each atom's shortest bond and so grow with it, are Gd 6.86, N −0.09 μB.", "This is the lowest state found from five collinear starts. On the structure relaxed from parallel spins, rougher runs with fewer k-points give the states these energies in meV per Gd, by the share of Gd–Gd pairs that are opposed: parallel, 0; 1/3 at 3.53 Å and 1/3 at 4.99 Å, +4.3; 2/3 at 3.53 Å and none at 4.99 Å, +5.0; 2/3 at 3.53 Å and 1/3 at 4.99 Å, +7.0; half at 3.53 Å and all at 4.99 Å, +7.8. With each relaxed and with the full k-points, the best other state of short period lies 4.2 meV per Gd higher. An order that turns over less often, as with two layers up and two down, or unevenly, as with one spin in four, lies closer to parallel spins, at +3.7 meV per Gd with the full k-points, but isn't counted as the best other state.", "Band gap (PBE): none, as the valence and conduction bands overlap, by at least 0.50 eV. The density of states at the Fermi level, averaged over about 0.1 eV, is 0.04 per eV per atom. Its spin polarisation is 100%, in favour of the majority spin. It is a half-metal: the minority spin has a gap of 1.08 eV, with the Fermi level 0.89 eV above the gap's lower edge."]}, "run_times": {"this_calculation": ["VASP, PBE single point, 8 runs (spin-polarised): from 12 s (2 atoms, 6×6×6 k-mesh, light settings) to 4.2 min (8 atoms, 1,024 k-points) on 16 vCPUs, summing to 9.7 min.", "The learned potential PET-OMat, finite-difference Hessian to precondition DFT's relaxation, 4 runs: from 8 s (2 atoms) to 10 s (8 atoms) on 4 vCPUs (Intel Xeon), summing to 35 s.", "VASP, PBE relaxation, 5 runs (spin-polarised, 2 steps): from 36 s (2 atoms, 16×16×16 k-mesh) to 7.3 min (8 atoms, 1,024 k-points) on 16 vCPUs, summing to 11 min.", "VASP, PBE single point with band energies (2 atoms, 16×16×16 k-mesh, bands at 540 k-points, spin-polarised): 71 s on 16 vCPUs (AMD EPYC).", "Together these used 6.0 vCPU-hours."]}}